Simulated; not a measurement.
{"formula": "RbNaOs2O8", "space_group": "C2/m", "property": "Mössbauer parameters", "of": {"nucleus": "189Os"}, "method": {"name": "r²SCAN", "program": "dft", "known_error": "These runs use the DFT code's usual PAW data, as the ground state did."}, "notes": ["The parameters are for atoms at rest. Velocities are for the γ ray of 36.2 keV. The coupling is eQVzz, for the ground level's tabulated quadrupole moment Q of +860 mb (Stone, IAEA, INDC(NDS)-0833, 2021).", "The hyperfine field rests on the calculated magnetic order, leaves out its orbital and dipolar parts, which can be as large, and isn't given as a value. It has hardly been tested at this nucleus, and may be several times off.", "The isomer shift is against a source of ¹⁸⁹Ir, from the density at the nucleus by a straight line that is fitted to the measured shifts of 5 sites. So few sites, none of them in an alloy, make the known error itself unsure, and three of them are complex ions, which we calculated in salts of our own choice. We haven't compared this nucleus's calculated couplings with measured ones.", "Spin–orbit coupling is left out, which can move the gradients at and beside Os. In our tests it moved some heavy elements' by next to nothing, and Bi's in Bi₂Se₃ by over half.", "The gradients are those of the magnetic state, whose order, uneven filling of the orbitals or slight distortion can give a site a gradient or an asymmetry that the structure's symmetry forbids.", "The gradient at Os depends on how its open d shell is filled, which spin–orbit coupling, left out here, can change. In our tests on four salts of Fe with nearly degenerate d orbitals, the splittings were mostly 1.6 to 3 times too large.", "The remaining notes are on the crystal's structure and ground state.", "The magnetic orders were compared without spin–orbit coupling, which is strong on Os, and can change which is lowest.", "r²SCAN can choose the wrong magnetic order, or give one to a crystal that really has none."], "caution": "The crystal's structure or ground state is in some doubt; see the notes after the results.", "structure": {"cell": {"a": 10.446, "b": 5.928, "c": 7.674, "beta": 90.45}, "sites": [["Rb", "2a", 0, 0, 0], ["Na", "2c", 0, 0, 0.5], ["Os", "4i", 0.33, 0, 0.2329], ["O", "4i", 0.1727, 0, 0.3051], ["O", "4i", 0.3199, 0, 0.006], ["O", "8j", 0.0838, 0.2653, 0.6965]], "relaxed_in": "r²SCAN", "starting_structure": "a calculated one from the Alexandria database"}, "values": {"sites": {"Os": {"isomer_shift_mm_per_s": -2.6, "quadrupole_coupling_mm_per_s": 19.07, "Vzz_1e21_V_per_m2": 26.8, "asymmetry": 0.11, "Vzz_axis": "at 47° to its shortest bond (to O)", "contact_hyperfine_field_T": null}}}, "ground_state": {"method": "r²SCAN", "program": "dft", "energy_above_hull_meV_per_atom": 47, "magnetic_order": "antiferromagnetic", "kind_of_order_is_decided_in_this_method": false}, "notes_on_the_results": {"notes": ["At Os the calculation gives a contact hyperfine field of size 35.4 T.", "By Löwdin's projections in the DFT code, Os's d orbitals hold 5.55 electrons, and dxy + dx²−y² − (dxz + dyz)/2 − dz² is +0.35, with z along the axis of Vzz. These counts move charge from anions to cations, so they compare only between sites with like neighbours, and to about 0.03 electron. A positive imbalance makes Vzz more positive, but uneven p orbitals, which aren't counted, often outweigh it.", "The remaining notes are on the crystal's structure and ground state.", "The crystal's relaxation began in space group P-3m1 with 12 atoms in the primitive cell, and didn't keep that symmetry.", "The magnetic order is undecided, since the lowest states are too close to rank with confidence.", "Without a U, the gap in r²SCAN of a compound with moments on an open d shell can be several times too narrow."]}, "run_times": {"this_property": ["r²SCAN single point with electric field gradients (24 atoms, 144 k-points, spin-polarised): 45 s on 16 vCPUs (Intel Xeon).", "r²SCAN single point (24 atoms, 144 k-points, spin-polarised): 23 s on 16 vCPUs (AMD EPYC).", "Together these used 18 vCPU-minutes."]}}